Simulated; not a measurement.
{"formula": "C5H5NICl", "space_group": "P-1", "property": "Bader charges", "method": {"name": "r²SCAN+rVV10, with Bader's analysis of the density", "program": "our DFT code", "known_error": "In our tests on over 100 crystals, our DFT code's and VASP's mean charges of an element differed by 0.01 e in the median, and by about 0.3 e at most, in perchlorates, where our DFT code's match a calculation with all the electrons."}, "notes": ["Sites are numbered by element in the order of the structure's list, and are given only where an element's atoms differ by 0.05 e or more.", "A Bader charge is not an oxidation state: in a salt it's usually smaller, and in an alloy it also counts how the atoms share the space.", "Our own script averages the atoms' charges, and gives any maximum of the density on a bond between two like atoms of a non-metal or metalloid to those atoms.", "The values leave out spin–orbit coupling.", "The remaining notes are on the crystal's structure and ground state.", "In a crystal of molecules, the gap in r²SCAN+rVV10 was typically 35 to 45% narrower than by G₀W₀ in our tests.", "With spin–orbit coupling a gap in r²SCAN+rVV10 is usually too narrow, so it needn't be nearer the real one than the gap without."], "values": {"mean_charges_e": {"C": 0.24, "H": 0.22, "N": -1.37, "I": -0.7, "Cl": -0.18}, "charges_of_unlike_sites_e": {"C1": 0.07, "C2": 0.5, "C3": 0.05, "C4": 0.06, "C5": 0.49, "H1": 0.15, "H2": 0.16, "H3": 0.12, "H4": 0.16, "H5": 0.49}, "mean_basin_volumes_Å3": {"C": 10.5, "H": 5.3, "N": 13.7, "I": 54.2, "Cl": 30.8}}, "structure": {"cell": {"a": 5.036, "b": 8.368, "c": 8.947, "alpha": 78.2, "beta": 75.96, "gamma": 89.8}, "sites": [["C", "2i", 0.0272, 0.1249, 0.226], ["C", "2i", 0.032, 0.4331, 0.2919], ["C", "2i", 0.1143, 0.596, 0.8121], ["C", "2i", 0.1115, 0.7506, 0.8474], ["C", "2i", 0.1673, 0.1613, 0.33], ["H", "2i", -0.0275, 0.9971, 0.7971], ["H", "2i", 0.0456, 0.551, 0.3225], ["H", "2i", 0.2287, 0.4989, 0.8628], ["H", "2i", 0.2831, 0.0725, 0.3911], ["H", "2i", 0.2774, 0.3319, 0.4386], ["N", "2i", 0.1712, 0.313, 0.3571], ["I", "2i", 0.4918, 0.2415, 0.6597], ["Cl", "2i", 0.2776, 0.7852, 0.9848]], "relaxed_in": "r²SCAN+rVV10", "starting_structure": "a measured one from the Crystallography Open Database"}, "ground_state": {"method": "r²SCAN+rVV10", "program": "our DFT code", "energy_above_hull_meV_per_atom": 245, "magnetic_order": "none"}, "notes_on_the_results": {"notes": ["The remaining notes are on the crystal's structure and ground state.", "Its volume ends 7% smaller than in the measured structure from which it began. The calculation leaves out thermal and zero-point expansion."]}, "run_times": {"this_property": ["Our DFT code, r²SCAN+rVV10 single point with Bader charges (26 atoms, 128 k-points): 36 s on 16 vCPUs (Intel Xeon)."]}}